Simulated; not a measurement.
{"formula": "Sr2YAg5S6", "space_group": "C2/m", "property": "point defect", "of": {"defect": "Ag vacancy", "site": ["Ag", "4i", 0.3479, 0, 0.0415]}, "method": {"name": "r²SCAN supercell at one k-point, searched from several starting structures in PBEsol, corrected for its size, and set against HSE06's band edges", "program": "VASP 6.6.1, with our DFT code for the band edges and the permittivity, and pydefect 0.10.1 for the correction"}, "notes": ["The remaining notes are on the crystal's structure and ground state.", "r²SCAN puts Cu's and Ag's filled d levels too high, so such a compound's gap is typically 0.6 to 1.1 eV too narrow, and can close."], "values": {"host_band_gap_eV": 2.29, "stable_charges": [0, -1], "transition_levels": [{"charges": "0/-1", "above_valence_band_eV": 0.06, "below_conduction_band_eV": 2.23, "kind": "shallow acceptor"}], "formation_energy_with_fermi_level_at_valence_band_top_eV": {"0": 1.12, "-1": 1.18}, "formation_energy_with_fermi_level_in_mid_gap_eV": 0.03, "growth_for_these_energies": {"favours_the_defect": "most", "chemical_potentials_from_elements_at_0_K_eV": {"Ag": -0.2}, "in_equilibrium_with": ["elemental S", "solid SrS from the Materials Project", "solid SrY₂S₄ from the Materials Project"]}, "opposite_growth": {"chemical_potentials_from_elements_at_0_K_eV": {"Ag": 0.0}, "in_equilibrium_with": ["elemental Ag"], "adds_to_formation_energy_eV": 0.2}}, "structure": {"cell": {"a": 13.724, "b": 4.048, "c": 11.226, "beta": 96.6}, "sites": [["Ag", "2a", 0, 0, 0], ["Ag", "4i", 0.0122, 0, 0.2509], ["Ag", "4i", 0.3479, 0, 0.0415], ["Sr", "4i", 0.2568, 0, 0.6953], ["Y", "2d", 0, 0.5, 0.5], ["S", "4i", 0.1289, 0, 0.4504], ["S", "4i", 0.1579, 0, 0.1135], ["S", "4i", 0.3998, 0, 0.271]], "relaxed_in": "r²SCAN", "starting_structure": "a calculated one, made by putting other elements into a structure from the Materials Project or the Crystallography Open Database and relaxing it with the learned potential PET-OMat"}, "ground_state": {"method": "r²SCAN", "program": "our DFT code", "energy_above_hull_meV_per_atom": 0, "magnetic_order": "none"}, "notes_on_the_results": {"notes": ["Charges from +1 to −1 were calculated, in a supercell of 70 atoms whose images lie 11.2 Å apart. There, at one mean-value k-point, away from Γ, VASP relaxed eleven defect structures with PBEsol, and then, with r²SCAN, the best at each charge that the defect held. A relaxation stops, often at its first step in the second functional, once it is predicted to gain under 4 meV more in the first or 8 meV in the second, and that gain is counted. One that runs out of steps may have up to 50 meV left. The size correction (after Kumagai and Oba) uses a static permittivity of 13.9 to 15.1 by axis. Of three sites it is on the one that is lowest at a charge of −1, by 0.05 and 0.14 eV in PBEsol. Its other charges were started only there, and on another site its levels may differ.", "Aligned by the mean electrostatic potential, HSE06's valence-band top lies 0.48 eV below r²SCAN's, and its conduction-band bottom 0.14 eV above r²SCAN's, whose gap is 1.67 eV with the supercell's settings. Unless it is said below, a deep level stays put while those edges move, so its depth changes by that edge's shift.", "The level (0/−1) is shallow: no deeper state of its hole was found by a search that began in PBEsol, and a hydrogen-like model with a calculated band mass of 0.91 free-electron masses binds it by roughly 0.059 eV.", "At a charge of −1, its 4 nearest S (at first 2.59 to 2.82 Å away) move about 0.05 Å outwards, and its 2 nearest Ag (at first 2.98 Å away) move about 0.05 Å inwards.", "With the Fermi level less than 1.11 eV below the conduction-band bottom its energy is below zero, so it would form until it had pushed the Fermi level back."], "on_the_method": {"known_error": "This sort of defect wasn't checked systematically, but donors' levels deeper than 0.1 eV were 0.4 eV from measured ones on average, and anion vacancies' 0.6 eV; formation energies were 0.5 eV off for Schottky and Frenkel pairs, nearly all in halides, and a like calculation of neutral oxygen vacancies was 0.8 eV off."}}, "run_times": {"this_property": ["Our DFT code, r²SCAN single point (14 atoms, 36 k-points): 16 s on 4 vCPUs (Intel Xeon Platinum 8488C).", "Our DFT code, HSE06 single point with band energies (14 atoms, 36 k-points, bands at 2 k-points): 69 s on 16 vCPUs (AMD EPYC).", "Our DFT code, r²SCAN single point with band energies (14 atoms, 96 k-points, bands at 4 k-points): 42 s on 4 vCPUs (Intel Xeon).", "Our DFT code, r²SCAN DFPT Γ-point phonons, permittivity and Born charges with their ground state (14 atoms, 60 k-points, further k-points of its own for the field's response): 82 s on 16 vCPUs (AMD EPYC).", "pydefect, finite-size charge corrections, 10 runs: 2 to 3 s each on 4 vCPUs (AMD EPYC), summing to 23 s.", "Its runs, timed or not, include those on the perfect crystal, and any on an element, but not those behind its hull of competing phases."]}}